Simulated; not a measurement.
{"formula": "La4RuAl", "space_group": "C2/c", "property": "plasma frequency and Fermi velocity", "method": {"name": "r²SCAN", "program": "The DFT code and BoltzTraP2 26.3.1", "known_error": "In our tests on 28 metals, its plasma frequencies missed the measured ones by 13% in the median and were mostly too high, most of all in the magnets Fe and FeSn, at 1.7 and 2.6 times the measured."}, "notes": ["BoltzTraP2 interpolated the bands from 3807 irreducible k-points. The sums over the Fermi surface are at 300 K, without spin–orbit coupling. The plasma frequency is Drude's, unscreened. All electrons are taken to have one mean free path λ, which isn't calculated. Correlations that make electrons heavier are left out.", "These are the figures of the magnetic order that is given, and can change much with that order."], "caution": "The crystal's structure or ground state is in some doubt; see the notes after the results.", "values": {"plasma_frequency_eV": 2.09, "rms_fermi_velocity_1e5_m_per_s": 2.11, "resistivity_times_mean_free_path_1e-16_ohm_m2": 26.0, "lowest_plasma_frequency_eV": 1.75, "highest_plasma_frequency_eV": 2.55, "resistivity_times_mean_free_path_along_best_axis_1e-16_ohm_m2": 18.9, "resistivity_times_mean_free_path_along_worst_axis_1e-16_ohm_m2": 33.2, "spin_polarisation_of_current_percent": -2}, "structure": {"cell": {"a": 9.05, "b": 13.113, "c": 6.428, "beta": 107.53}, "sites": [["La", "8f", 0.1156, 0.1613, 0.0377], ["La", "8f", 0.2023, 0.4144, 0.4048], ["Ru", "4e", 0, 0.9989, 0.25], ["Al", "4e", 0, 0.6221, 0.25]], "relaxed_in": "r²SCAN", "starting_structure": "a calculated one from the Alexandria database"}, "ground_state": {"method": "r²SCAN", "program": "dft", "energy_above_hull_meV_per_atom": 68, "magnetic_order": "ferromagnetic", "kind_of_order_is_decided_in_this_method": false}, "notes_on_the_results": {"notes": ["The plasma frequency is 2.55 eV at 5° from the normal to the ab plane, 1.87 at 5° from a and 1.75 along b, with a root mean square of 2.09.", "The resistivity times λ is 18.9 × 10⁻¹⁶ Ω m² at 2° from the normal to the ab plane, 30.9 at 2° from a and 33.2 along b, with a harmonic mean of 26.0.", "The mean plasma frequency is 1.46 eV for the majority spin and 1.49 eV for the minority spin, which add in squares. In these sums the two spins have 0.57 and 0.56 states per eV and atom, with root-mean-square velocities of 2.08 and 2.14 × 10⁵ m/s. With one relaxation time, the current's spin polarisation is 2%, in favour of the minority spin.", "The remaining notes are on the crystal's structure and ground state.", "The magnetic order is undecided, since the lowest states are too close to rank with confidence. DFT often gives a metal weak moments that the real one lacks, so this one's may not be real."]}, "run_times": {"this_property": ["r²SCAN single point with band energies, 15 runs (12 atoms, 270 k-points, spin-polarised): from 94 s (bands at 63 k-points) to 3.0 min (bands at 664 k-points) on 16 vCPUs (AMD EPYC), summing to 38 min.", "BoltzTraP2, band interpolation and Boltzmann transport, 4 runs (12 atoms): from 5 s (18 bands, 63 irreducible k-points) to 17 s (18 bands, 1,328 irreducible k-points) on 4 vCPUs (AMD EPYC), summing to 35 s.", "BoltzTraP2, band interpolation and Boltzmann transport (12 atoms, 18 bands, 3,807 irreducible k-points): 58 s on 32 vCPUs (AMD EPYC).", "Together these used 11 vCPU-hours."]}}